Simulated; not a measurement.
{"formula": "Ti4CoGe", "space_group": "P4/mcc", "property": "a calculation that gave no result", "of": {"calculation": "magnetocrystalline anisotropy", "settings": {"functional": "r2SCAN", "self-consistent": false}}, "method": {"name": "magnetocrystalline anisotropy, for the crystal as relaxed in r²SCAN", "program": "dft"}, "notes": ["The remaining notes are on the crystal's structure and ground state.", "r²SCAN puts the magnetic metals Cr, Fe and Co too low in energy beside many of their compounds, so one that has been made can seem unstable, most of all where that element is among its competing phases."], "caution": "The crystal's structure or ground state is in some doubt; see the notes after the results.", "structure": {"cell": {"a": 6.053, "c": 5.114}, "sites": [["Ti", "8m", 0.1496, 0.326, 0], ["Co", "2a", 0, 0, 0.25], ["Ge", "2c", 0.5, 0.5, 0.25]], "relaxed_in": "r²SCAN", "starting_structure": "a calculated one from the Alexandria database"}, "ground_state": {"method": "r²SCAN", "program": "dft", "energy_above_hull_meV_per_atom": 105, "magnetic_order": "antiferromagnetic"}, "notes_on_the_results": {"notes": ["The anisotropy is not settled, since the spins' response to spin–orbit coupling could not be solved.", "The remaining notes are on the crystal's structure and ground state.", "Only some starts reach its moments, and DFT often gives such a metal moments that the real one lacks, so this one's may not be real."]}, "run_times": {"this_calculation": ["r²SCAN single point with force-theorem magnetic anisotropy, stopped by an error (12 atoms, 250 k-points, spin-polarised): 32 s on 16 vCPUs (AMD EPYC)."]}}